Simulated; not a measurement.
{"formula": "Sc4SbSe2S", "space_group": "P2/m", "property": "optical response and colour of a metal", "method": {"name": "r²SCAN", "program": "dft", "known_error": "In our tests on 21 metals, its reflectance near 633 nm missed the measured one by 4 percentage points in the median, but by 19 to 28 in copper, TiN and AuAl₂, and in an earlier test by 38 in VN."}, "notes": ["The spectrum is that of independent particles, without local fields or spin–orbit coupling. The free electrons' damping isn't calculated, but taken as 0.1 eV. The transitions between bands are smeared by 0.1 eV, and their lifetimes, which would smooth peaks and dips, are left out.", "A reflectance is a flat surface's at normal incidence, and the colour is that of its mirror reflection in daylight. They and ε are means over polarisations. The film is free-standing and has that mean ε, and the sunlight is AM1.5G. The sphere is far smaller than the wavelength, and a value for a range is a mean over photon energy. The dip is the lowest clear local minimum from 390 to 750 nm, and its place is only rough.", "The lowest plasmon is taken as the first energy at which ε₁ rises through zero with an ε₂ under 2, or under 5 if that zero is sharp. The strongest peak of energy loss can lie far higher. Over 8 eV ε₁ often grazes zero, so the plasmon can be many eV wide, and another zero could have counted. Its energy hasn't been tested against measurement."], "structure": {"cell": {"a": 6.759, "b": 3.879, "c": 6.789, "beta": 109.29}, "sites": [["Sc", "2m", 0.2365, 0, 0.7254], ["Sc", "2n", 0.2504, 0.5, 0.2725], ["Sb", "1a", 0, 0, 0], ["Se", "1e", 0.5, 0.5, 0], ["Se", "1g", 0.5, 0, 0.5], ["S", "1f", 0, 0.5, 0.5]], "relaxed_in": "r²SCAN", "starting_structure": "a calculated one from the Alexandria database"}, "values": {"unscreened_plasma_energy_of_free_electrons_eV": 3.56, "least_unscreened_plasma_energy_over_polarisations_eV": 3.0, "polarisation_of_plasmon_and_onset": "in the direction in which the crystal conducts best", "lowest_plasmon_eV": 17.72, "interband_onset_eV": null, "reflectance_percent": {"450 nm": 28, "550 nm": 29, "633 nm": 33, "650 nm": 34}, "permittivity_at_633_nm": {"ε1": 0.81, "ε2": 6.6}, "dip_in_reflectance": {"wavelength_nm": 510, "reflectance_percent": 27}, "interband_ε2": {"0.5 eV": 33, "0.75 eV": 9.7, "1 eV": 22, "1.25 eV": 13, "1.5 eV": 8.6, "2 eV": 6.4, "3 eV": 6.8, "5 eV": 7.7}, "colour_CIELAB": {"L*": 61, "a*": 4, "b*": 2, "C*": 5}, "sunlight_absorbed_by_an_opaque_piece_percent": 53, "daylight_through_a_10_nm_film_percent": 54, "width_of_hyperbolic_range_eV": 0.21, "absorption_of_a_small_sphere_in_water_um2_per_um3": {"400 to 700 nm": 20, "700 to 1350 nm": 13}, "mean_interband_ε2_from_800_to_2500_nm": 15}, "ground_state": {"method": "r²SCAN", "program": "dft", "energy_above_hull_meV_per_atom": 82, "magnetic_order": "none"}, "notes_on_the_results": {"notes": ["The free electrons' plasma energy is 3.56 eV (3.9 at 8° from a, 3.7 along b and 3.0 nearly perpendicular to the ab plane). The plasmon is given for light polarised in the direction in which the crystal conducts best. That polarisation's ε₁ first rises through zero at 1.81 eV, but with an ε₂ of 5.9 that is too damped to count as a plasmon. The lowest zero that is sharp, or has little loss, is the plasmon at 17.72 eV.", "Up to 8 eV, the mean ε₂ of the transitions between bands has local peaks of 23 at 1.0 eV, 7.6 at 3.3 eV and 7.7 at 5.0 eV. For light polarised in the direction in which the crystal conducts best, the ε₂ of the transitions between bands is already over 1 at 0.3 eV, the lowest energy that is looked at, so no onset is given. A clear window, in which it stays under 1 just above the plasmon, is looked for only where the plasmon lies under 5 eV.", "At 633 nm, depending on the polarisation, the reflectance runs from 30 to 37%, a contrast of 7 points.", "Between 0.5 and 5 eV, a small sphere of it in water absorbs with its most prominent peak at 1.88 eV, where its cross-section for each volume is 23 μm² per μm³ and ε is −0.15 + 6.1i for the polarisation that absorbs most. By 5 eV that cross-section has risen further, to 42. The sphere's plasmon needs ε₁ near −3.5 and a small ε₂.", "From 0.73 eV to 0.94 eV the crystal is hyperbolic: ε₁ is negative for one polarisation and positive for another, and in both larger in size than ε₂. The loss matters least at 0.84 eV, where ε is −25 + 12i along b and 22 + 11i perpendicular to the ab plane. Its lower end is set by the positive ε₁, and just beyond it ε is 7.4 + 7.8i perpendicular to the ab plane. Its upper end is set by the positive ε₁, and just beyond it ε is 30 + 32i perpendicular to the ab plane."]}, "run_times": {"this_property": ["r²SCAN single point with independent-particle optics (8 atoms, 336 k-points, 84-point k-mesh for the optics, 119 bands, k·p interpolation between the k-points): 1.7 min on 4 vCPUs (Intel Xeon)."]}}